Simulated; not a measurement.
{"formula": "Ca2CoCu3Ge4", "space_group": "P-4m2", "property": "orbital make-up of the electronic states", "method": {"name": "r²SCAN, with Löwdin's projections of the states", "program": "our DFT code", "known_error": "In our tests on 61 crystals, our DFT code and VASP agreed within 0.05 eV on a centre and 1 point on a share nine times in ten, but another choice of orbitals often changes a share by 10 to 60% of itself, and typically moves a centre by 0.1 eV, or by 0.3 for an early metal's d and 0.7 for a metal's p."}, "notes": ["Our DFT code projects the states on free atoms' orbitals, made orthogonal by Löwdin's method, and our own script averages over energy, so counts and shares are approximate.", "A shell's centre is the mean energy of the middle 80% of its filled states, over all its element's atoms, and its marks are the means around their 10% and 90% points. Its count includes its share of the bonds, so a formally empty shell has one too.", "Energies are from the Fermi level, and states are counted down to −12 eV, or −17 for Ge 4s and Ge 4p. A shell may have gaps between its marks, so its centre is a mean and needn't be a level. Weight in a distant band can pull a mark far out, and the centre too.", "Densities of states are of both spins, and are converged to about 5%, except beside narrow peaks and in dips. Those at the Fermi level are averaged over about 0.1 eV, so beside a steep edge they take in its tail.", "The rest of the states lies in shells that aren't named, such as most elements' outer s, or in no orbital, as between the atoms. Most metals' empty p shells aren't projected on, so their neighbours' counts and shares take in part of that weight.", "The empty d shell of Ca is projected on for the shares, and not for the counts.", "The d shell of Ca is wide enough to take in part of the neighbours' states, so its weight at the Fermi level can be too high.", "The remaining notes are on the crystal's structure and ground state.", "r²SCAN puts the magnetic metals Cr, Fe and Co too low in energy beside many of their compounds, so one that has been made can seem unstable, most of all where that element is among its competing phases.", "r²SCAN can give a metal moments that are too large, or that the real one lacks, and can choose the wrong order."], "values": {"filled_shells": {"Co 3d": {"electrons_per_atom": 7.8, "centre_eV": -2.46, "lower_mark_eV": -4.1, "upper_mark_eV": -0.9}, "Cu 3d": {"electrons_per_atom": 9.7, "centre_eV": -3.58, "lower_mark_eV": -4.5, "upper_mark_eV": -2.5}, "Ge 4s": {"electrons_per_atom": 1.6, "centre_eV": -8.73, "lower_mark_eV": -11.0, "upper_mark_eV": -2.9}, "Ge 4p": {"electrons_per_atom": 3.4, "centre_eV": -3.15, "lower_mark_eV": -6.3, "upper_mark_eV": -0.7}}, "states_at_the_fermi_level_per_eV_per_atom": 0.37, "mean_states_per_eV_per_atom_in_ranges_from_the_fermi_level": {"−1.5 to 0 eV": 0.5, "−0.3 to 0 eV": 0.39, "0 to 0.3 eV": 0.35, "0 to 1.5 eV": 0.37}, "shares_at_the_fermi_level_percent": {"Ge 4p": 39, "Co 3d": 23, "Ca 3d": 15, "Cu 3d": 8, "Ge 4s": 5, "the rest": 10}, "states_at_the_fermi_level_per_eV_per_atom_of_its_element": {"Ca 3d": 0.28, "Co 3d": 0.84, "Cu 3d": 0.1, "Ge 4s": 0.044, "Ge 4p": 0.36}}, "structure": {"cell": {"a": 4.096, "c": 10.194}, "sites": [["Ca", "2g", 0, 0.5, 0.2448], ["Co", "1a", 0, 0, 0], ["Cu", "1b", 0.5, 0.5, 0], ["Cu", "2g", 0, 0.5, 0.6361], ["Ge", "1c", 0.5, 0.5, 0.5], ["Ge", "1d", 0, 0, 0.5], ["Ge", "2g", 0, 0.5, 0.8728]], "relaxed_in": "r²SCAN", "starting_structure": "a calculated one from the Alexandria database"}, "ground_state": {"method": "r²SCAN", "program": "our DFT code", "energy_above_hull_meV_per_atom": 50, "magnetic_order": "antiferromagnetic"}, "notes_on_the_results": {"notes": ["Within 1.5 eV of the Fermi level the density of states, per eV and atom and averaged over about 0.1 eV, is highest (0.77) at the lower end of that range. Within 1.5 eV of the Fermi level it is lowest (0.17) at the upper end of that range."]}, "run_times": {"this_property": ["Our DFT code, r²SCAN single point with density of states, 2 runs (20 atoms, 7×7×7 k-mesh, 12×12×12 k-mesh for the density of states, spin-polarised): 5.2 to 5.7 min each on 16 vCPUs (AMD EPYC).", "Of these, the runs added for the analysis of the shells (methods run: r²SCAN) used 91 vCPU-minutes.", "Of these, the runs added for the analysis of the Fermi level (methods run: r²SCAN) used 83 vCPU-minutes.", "A calculation may also rest on runs that weren't added for it."]}}